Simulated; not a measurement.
{"formula": "ScRe2", "space_group": "P6_3/mmc", "property": "surface energy and work function", "of": {"face": "(1 0 -1 1)", "termination": "half a plane of Re, with ScRe at 0.40 Å beneath it as cut"}, "method": {"name": "r²SCAN on a slab", "program": "dft", "known_error": "In our r²SCAN tests, work functions were 0.2 eV too low on average and up to 0.7 (37 faces of 16 crystals), and five elements' mean surface energies within 21% of measurement; compounds' are untested."}, "notes": ["The surface stress is rough: in our test on one face of a metal, it went from 0.8 to 1.9 N/m with the mesh and the thickness.", "The cut leaves half of one plane on each side, and a face that ends in a whole plane can have very different values.", "The slab is bare and stoichiometric. A learned potential (PET-OMat) chose its cut and starting positions, from which r²SCAN relaxed it. A reconstruction may have been missed, and no other thickness was tried.", "The values leave out spin–orbit coupling."], "values": {"surface_energy_J_per_m2": 2.84, "work_function_eV": 3.47, "tensile_surface_stress_averaged_over_directions_N_per_m": 2.7, "outer_atoms_move_out_from_slab_middle_A": {"Re": -0.18}}, "structure": {"cell": {"a": 5.267, "c": 8.557}, "sites": [["Sc", "4f", "1/3", "2/3", 0.0622], ["Re", "2a", 0, 0, 0], ["Re", "6h", 0.8283, 0.6566, 0.25]], "relaxed_in": "r²SCAN", "starting_structure": "a measured one from the Crystallography Open Database", "slab": {"atoms": 72, "thickness_A": 12.1, "surface_cell": {"a": 10.05, "b": 10.53, "gamma": 105.2}}}, "ground_state": {"method": "r²SCAN", "program": "dft", "energy_above_hull_meV_per_atom": 0, "magnetic_order": "none"}, "notes_on_the_results": {"notes": ["The cut breaks 33.3 Sc–Re (3.09 Å), 17.6 Re–Re (2.65 to 2.71 Å) and 9.8 Sc–Sc (3.21 to 3.22 Å) bonds per nm², for the two new faces together.", "Another cut of this face gives 2.84 J/m², as the mean of its two sides."]}, "run_times": {"this_property": ["The learned potential PET-OMat, first guess at the structure, which DFT may not use (12 atoms): 8 s on 4 vCPUs (AMD EPYC).", "The learned potential PET-OMat, screening and relaxations of candidate slabs, 3 runs (at most 112 atoms): from 59 s (1 face) to 2.9 min (12 faces) on 16 vCPUs, summing to 5.0 min.", "r²SCAN relaxation in a fixed cell, 5 runs (cell with vacuum): from 19 s (24 atoms, 49 k-points, 6 steps) to 3.5 min (72 atoms, 16 k-points, 7 steps) on 16 vCPUs, summing to 7.7 min.", "r²SCAN single point, 9 runs: from 15 s (24 atoms, 121 k-points, cell with vacuum) to 2.0 min (72 atoms, 36 k-points, cell with vacuum) on 16 vCPUs, summing to 9.6 min.", "r²SCAN single point (12 atoms, 968 k-points): 27 s on 4 vCPUs (Intel Xeon).", "Together these used 6.0 vCPU-hours.", "These runs were for 5 cuts of its faces together."]}}